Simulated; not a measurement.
{"formula": "BaSr3Zr4Se12", "space_group": "Pm", "property": "band gap", "method": {"name": "HSE06, without phonons or spin–orbit coupling, but for the values that name the coupling", "program": "dft", "known_error": "In our tests on 27 semiconductors to which it gave under 1 eV, HSE06 missed the measured gap by 0.2 eV on average."}, "values": {"band_gap_eV": 0.81, "gap_type": "direct", "valence_top_at": "Γ", "conduction_bottom_at": "Γ", "least_direct_gap_eV": 0.81, "band_gap_with_spin_orbit_eV": 0.77}, "structure": {"cell": {"a": 8.974, "b": 3.983, "c": 14.623, "beta": 90.08}, "sites": [["Ba", "1a", 0.0009, 0, 0.0008], ["Sr", "1a", 0.4959, 0, 0.8529], ["Sr", "1b", 0.3735, 0.5, 0.4988], ["Sr", "1b", 0.8696, 0.5, 0.3549], ["Zr", "1a", 0.2635, 0, 0.2401], ["Zr", "1a", 0.7625, 0, 0.6191], ["Zr", "1b", 0.105, 0.5, 0.7302], ["Zr", "1b", 0.5957, 0.5, 0.1191], ["Se", "1a", 0.1415, 0, 0.3991], ["Se", "1a", 0.2729, 0, 0.6601], ["Se", "1a", 0.4037, 0, 0.0711], ["Se", "1a", 0.6427, 0, 0.4583], ["Se", "1a", 0.7653, 0, 0.1889], ["Se", "1a", 0.9164, 0, 0.7822], ["Se", "1b", 0.0911, 0.5, 0.174], ["Se", "1b", 0.2327, 0.5, 0.8886], ["Se", "1b", 0.4542, 0.5, 0.2868], ["Se", "1b", 0.5945, 0.5, 0.6892], ["Se", "1b", 0.713, 0.5, 0.9582], ["Se", "1b", 0.9505, 0.5, 0.568]], "relaxed_in": "r²SCAN+rVV10", "starting_structure": "a calculated one from the Materials Project"}, "ground_state": {"method": "r²SCAN+rVV10", "program": "dft", "energy_above_hull_meV_per_atom": 0, "band_gap_eV": 0.45, "magnetic_order": "none"}, "notes_on_the_results": {"notes": ["The gap with spin–orbit coupling is HSE06's, less the 0.04 eV that the coupling takes from the gap in r²SCAN on this structure."]}, "run_times": {"this_property": ["HSE06 single point with band energies (20 atoms, 30 k-points, bands at 3 k-points): 54 s on 32 vCPUs (AMD EPYC).", "r²SCAN single point (20 atoms, 20 k-points): 25 s on 4 vCPUs (AMD EPYC).", "r²SCAN single point (20 atoms, 84 k-points): 20 s on 16 vCPUs (AMD EPYC).", "r²SCAN single point with band energies, 2 runs (20 atoms, 48 k-points): 15 s (bands at 13 k-points) and 49 s (bands at 96 k-points) on 16 vCPUs (AMD EPYC).", "r²SCAN+SOC single point with band energies (20 atoms, 30 k-points, with a search for the band edges over many further k-points): 3.3 min on 16 vCPUs (AMD EPYC).", "Together these used 1.8 vCPU-hours.", "Of these, the runs added for a study of the band edges with spin–orbit coupling (methods run: r²SCAN, r²SCAN+SOC) used 77 vCPU-minutes.", "A calculation may also rest on runs that weren't added for it."]}}